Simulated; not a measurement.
{"series": "Loss of PH3 from MCl(PH3) as a neutral molecule, in the gas", "what_changes": "the central atom, M", "about": "These values are gathered from the members' own records, and the series may have further members that aren't given here. A pair of members is compared in the methods that have both. The methods disagree on it if two put it in opposite orders, each by more than any stated margin, and it's otherwise too close to tell if one is within that margin. Signs are counted likewise. A percentage is null where the mean size is within the margin. Agreement between methods doesn't show that they're right.", "quantities": [{"quantity": "the reaction's enthalpy at 298 K, in kJ/mol", "methods_and_checks": ["Single points, in Gaussian bases, on PBE0-D3(BJ) structures, with shared vibrational and spin–orbit terms. CCSD(T) is in a triple-zeta basis, with MP2's correction to quadruple zeta. A member may never have been made. The check that follows covers only the members that are marked as within it. On 25 measured binding enthalpies of neutral ligands (mostly CO on transition metals, and amines and ethers on group 13), ωB97M-V is off by a mean of 13 kJ/mol (12%), and misses the marks that were set beforehand."], "members": [{"member": "CuCl(PH3)", "note": "It's within the check.", "ωB97M-V": 159.0, "PBE0-D3(BJ)": 171.7, "r²SCAN-D4": 198.8, "ωB97M(2)": 189.9, "CCSD(T)": 178.1}, {"member": "AgCl(PH3)", "ωB97M-V": 120.8, "PBE0-D3(BJ)": 134.6, "r²SCAN-D4": 147.0, "ωB97M(2)": 134.6, "CCSD(T)": 133.3}, {"member": "AuCl(PH3)", "note": "It's within the check.", "ωB97M-V": 219.6, "PBE0-D3(BJ)": 237.0, "r²SCAN-D4": 251.6, "ωB97M(2)": 234.9, "CCSD(T)": 231.5}], "agreement": {"margin": 4.0, "all methods": {"on_each_member's_sign": {"agree": 3, "disagree": 0}, "on_each_pair's_order": {"agree": 3, "disagree": 0}}, "PBE0-D3(BJ) against ωB97M-V": {"on_each_member's_sign": {"agree": 3, "disagree": 0}, "on_each_pair's_order": {"agree": 3, "disagree": 0}, "mean_difference": 14.6, "mean_absolute_difference_as_percent_of_the_mean_size": 8.8, "mean_absolute_difference_in_changes_between_members_as_percent_of_their_mean_size": 4.8}, "r²SCAN-D4 against ωB97M-V": {"on_each_member's_sign": {"agree": 3, "disagree": 0}, "on_each_pair's_order": {"agree": 3, "disagree": 0}, "mean_difference": 32.7, "mean_absolute_difference_as_percent_of_the_mean_size": 19.6, "mean_absolute_difference_in_changes_between_members_as_percent_of_their_mean_size": 13.8}, "ωB97M(2) against ωB97M-V": {"on_each_member's_sign": {"agree": 3, "disagree": 0}, "on_each_pair's_order": {"agree": 3, "disagree": 0}, "mean_difference": 20.0, "mean_absolute_difference_as_percent_of_the_mean_size": 12.0, "mean_absolute_difference_in_changes_between_members_as_percent_of_their_mean_size": 17.3}, "CCSD(T) against ωB97M-V": {"on_each_member's_sign": {"agree": 3, "disagree": 0}, "on_each_pair's_order": {"agree": 3, "disagree": 0}, "mean_difference": 14.5, "mean_absolute_difference_as_percent_of_the_mean_size": 8.7, "mean_absolute_difference_in_changes_between_members_as_percent_of_their_mean_size": 7.3}}}, {"quantity": "the length of the bond that breaks, in Å", "methods_and_checks": ["Relaxed in PBE0-D3(BJ), in the DFT code. On 33 measured gas-phase bond lengths, PBE0-D3(BJ) is off by a mean of 0.009 Å (0.5%), and passes the marks that were set beforehand."], "members": [{"member": "CuCl(PH3)", "PBE0-D3(BJ)": 2.129}, {"member": "AgCl(PH3)", "PBE0-D3(BJ)": 2.313}, {"member": "AuCl(PH3)", "PBE0-D3(BJ)": 2.207}]}]}